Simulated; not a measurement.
{"formula": "CsDyMnBr6", "space_group": "P312", "property": "relaxed structure and formation energy", "method": {"name": "r²SCAN+U+rVV10 (U = 1.7 eV on Mn)", "program": "our DFT code", "known_error": "On oxides and halides with a U in our tests, it missed measured formation enthalpies by 0.03 eV per atom and volumes by 2% on average. Its competing phases and elements may have used any of our builds. Put on one zero, their energies agreed within 0.13 meV per atom in nine of ten, but about one magnetic run in fifty ended in another state."}, "notes": ["A learned potential took the relaxation's first steps, and DFT finished it. No distortion of lower symmetry was looked for, except any that an order of spins or orbitals brings, so the crystal may be unstable against one.", "The hull is built from a list of measured and predicted phases of these elements, in the same method. Most of those were relaxed by a learned potential and then loosely by DFT, which in a few left the potential's cell as it was.", "The energies of the metals with a U, and of O₂, F₂ and Cl₂, each have a shift that is fitted to measured formation enthalpies.", "Our list of phases has no other structure of this formula, so none was compared.", "Dy is calculated as trivalent, with its 4f electrons held in the core, so their moment and levels are left out. Its PAW file is pslibrary's, regenerated with an added f projector that was set by agreement with VASP.", "Holding 4f in the core leaves false steps in formation energy from one lanthanide to the next. The energy above the hull mostly cancels these steps. A frozen 4f shell overstates the lanthanides' contraction. In our r²SCAN tests against measured cells, insulators' volumes were typically 2% too large with Pr or Nd and 1 to 2% too small with Dy to Tm, against 0.5% too large with Y, La or Lu.", "In our tests on five chlorides and bromides, the gap in r²SCAN with a U was up to 1.5 eV too narrow.", "r²SCAN+U+rVV10 can choose the wrong magnetic order, or give one to a crystal that really has none."], "caution": "Some of these results are doubtful; see the notes after them.", "structure": {"cell": {"a": 7.052, "c": 8.054}, "sites": [["Cs", "1a", 0, 0, 0], ["Dy", "1d", "1/3", "2/3", 0.5], ["Mn", "1f", "2/3", "1/3", 0.5], ["Br", "6l", 0.3729, 0.0096, 0.303]], "relaxed_in": "r²SCAN+U+rVV10 (U = 1.7 eV on Mn)", "before_relaxation": {"source": "a calculated one from the Alexandria database", "space_group": "P312", "cell": {"a": 7.199, "c": 8.162}, "sites": [["Cs", "1a", 0, 0, 0], ["Dy", "1d", "1/3", "2/3", 0.5], ["Mn", "1f", "2/3", "1/3", 0.5], ["Br", "6l", 0.3828, 0.0106, 0.3045]]}}, "values": {"formation_energy_eV_per_atom": -1.822, "energy_above_hull_meV_per_atom": 45, "band_gap_eV": 4.13, "gap_is_direct": false, "least_direct_gap_eV": 4.14, "density_g_per_cm3": 3.97, "volume_Å3_per_atom": 38.54, "magnetic_order_without_4f_moments": "ferromagnetic", "kind_of_order_is_decided_in_this_method": false, "net_moment_without_4f_moments_μB_per_formula_unit": 5.0, "dimensions_of_bonding": 3, "is_polar": false, "nearest_neighbours_Å": {"Mn–Br": 2.7, "Dy–Br": 2.79, "Cs–Br": 3.56}, "neighbours": {"Cs": "6 Br at 3.56 Å [CsBr₆ octahedron, angles 78 to 103°]", "Dy": "6 Br at 2.79 Å [DyBr₆ octahedron, angles 83 to 97°]", "Mn": "6 Br at 2.70 Å [MnBr₆ octahedron, angles 86 to 97°]", "Br": "1 Mn at 2.70 Å, 1 Dy at 2.79 Å and 1 Cs at 3.56 Å"}, "lowest_mixture_of_other_formulas": [{"formula": "CsDy2Br7", "space_group": "Pnma", "share_of_atoms": 0.556, "formation_energy_eV_per_atom": -2.162, "structure_is_by_analogy": true}, {"formula": "CsMnBr3", "space_group": "P6_3/mmc", "share_of_atoms": 0.278, "formation_energy_eV_per_atom": -1.643, "structure_is_from": "the Materials Project"}, {"formula": "MnBr2", "space_group": "P-3m1", "share_of_atoms": 0.167, "formation_energy_eV_per_atom": -1.259, "structure_is_from": "the Materials Project"}], "energy_above_that_mixture_meV_per_atom": 45}, "notes_on_the_results": {"notes": ["Another state ties with parallel spins, which are shown by convention.", "Through its 6 Br, Dy shares edges with 3 Mn. Through its 6 Br, Mn shares edges with 3 Dy. That count leaves out Cs.", "The formation energy is relative to bcc Cs, hcp Dy (taken without spin, though weak 5d moments would lower that metal by about 20 meV per atom in r²SCAN with 4f frozen), Mn's fitted energy and solid Br₂.", "The magnetic order is undecided, since the lowest states are too close to rank with confidence. The spins lie 7.1 Å or more apart and hardly couple, so they would be paramagnetic at all but the lowest temperatures.", "The gap depends on the order: in r²SCAN+U+rVV10 and on the same k-points, another state, with opposed spins and no net moment, has a gap that is 0.14 eV wider.", "Occupations of the d shells' natural orbitals, out of 1 for each spin, with U = 1.7 eV on Mn: Mn, majority 1.00 × 5 and minority 0.10 × 2, 0.02 × 3.", "The band gap is indirect, from a point near k = (0, 0, 0.14) to Γ. At their nearest, the two edges' k-points lie 0.11 Å⁻¹ apart. Both edges of the gap belong to the majority spin. The least direct gap within one spin lies at Γ. Here k is in the reciprocal axes of the conventional cell."]}, "run_times": {"relaxation_and_ground_state": ["The learned potential PET-OMat, first guess at the structure, which DFT may not use (9 atoms): 6 s on 4 vCPUs (Intel Xeon).", "Our DFT code, r²SCAN+U+rVV10 single point, 3 runs (9 atoms, spin-polarised): from 10 s (48 k-points, light settings) to 20 s (48 k-points) on 4 vCPUs (Intel Xeon), summing to 42 s.", "Our DFT code, r²SCAN+U+rVV10 single point, 3 runs (18 atoms, spin-polarised, light settings): from 16 s to 22 s (both of those: 32 k-points) on 16 vCPUs (Intel Xeon), summing to 58 s.", "Our DFT code, r²SCAN+U+rVV10 relaxation, 4 runs (spin-polarised): from 14 s (9 atoms, 150 k-points, 2 steps) to 49 s (18 atoms, 96 k-points, 2 steps) on 16 vCPUs (Intel Xeon), summing to 1.9 min.", "Our DFT code, r²SCAN+U+rVV10 single point with band energies, 2 runs (9 atoms, 192 k-points, spin-polarised): 20 s (bands at 9 k-points) and 29 s (bands at 40 k-points) on 16 vCPUs (Intel Xeon).", "Together these used 62 vCPU-minutes."]}}